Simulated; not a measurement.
{"formula": "ZnIn2O4", "space_group": "Fd-3m", "property": "point defect", "of": {"defect": "Sn on In's site"}, "method": {"name": "HSE06 supercell at one k-point, with the atoms held where r²SCAN left them after a search in PBEsol, and corrected for its size", "program": "VASP 6.6.1, with our DFT code for the band gap and the permittivities, and pydefect 0.10.1 for the correction"}, "notes": ["Charges from +1 to −1 were calculated, in a supercell of 84 atoms whose images lie 10.9 Å apart. There, at one mean-value k-point, away from Γ, VASP relaxed seven defect structures with PBEsol, and then, with r²SCAN, the best at each charge that the defect held. A relaxation stops, often at its first step in the second functional, once it is predicted to gain under 4 meV more in the first or 8 meV in the second, and that gain is counted. One that runs out of steps may have up to 50 meV left. The size correction (after Kumagai and Oba) uses a static permittivity of 10.5.", "Only the nearest neighbours are listed, so longer bonds may be left out.", "The remaining notes are on the crystal's structure and ground state.", "The gap of an oxide of Zn, Cd, In or tetravalent Sn in r²SCAN is often half the real one."], "caution": "Some of these results are doubtful; see the notes after them.", "structure": {"origin_choice": 2, "cell": {"a": 8.925}, "sites": [["Zn", "8a", 0.125, 0.125, 0.125], ["In", "16d", 0.5, 0.5, 0.5], ["O", "32e", 0.256, 0.256, 0.256]], "relaxed_in": "r²SCAN", "starting_structure": "a calculated one from the Materials Project"}, "values": {"host_band_gap_eV": 2.95, "stable_charges": [1, 0], "transition_levels": [{"charges": "+1/0", "above_valence_band_eV": 2.92, "below_conduction_band_eV": 0.03, "kind": "shallow donor"}]}, "ground_state": {"method": "r²SCAN", "program": "our DFT code", "energy_above_hull_meV_per_atom": 33, "magnetic_order": "none"}, "notes_on_the_results": {"notes": ["VASP then ran HSE06 on two of the defect's structures and on the perfect cell, with the atoms held. Those are the states that were stable in r²SCAN or might become so, and the hybrid hasn't tested any other charge. The valence-band top is the perfect cell's highest level, moved by r²SCAN's step from its k-point to the true top, and the gap of 3.0 eV is HSE06's by our DFT code.", "As the Fermi level rises through the gap, the defect's charge goes from +1 to 0. (+1/0) is shallow: no deeper state of its electron was found, and a hydrogen-like model with a calculated band mass of 0.22 free-electron masses binds it by roughly 0.027 eV. No negative state was found to be stable in the gap.", "Counting from the valence-band top, the study from r²SCAN's energies, in the same gap, has (+1/0) shallow, about 0.027 eV from the conduction-band bottom by a hydrogen-like model.", "At a charge of +1, it has 6 O at 2.09 Å, where In had 6 O at 2.18 Å.", "In HSE06 some of the charge is in a band at a charge of 0, so that state is left out.", "At a charge of −1 the extra electrons spread widely from each of the search's usual starting structures that settled in PBEsol, whose conduction band lies too low. So two distorted starting structures were relaxed again at a k-point where that band lies 1.06 eV higher. None gave a settled structure with those electrons localised in the gap. A DX centre isn't ruled out.", "These further numbers aren't settled. A state at a charge of 0 isn't counted, since some of the charge is in a band. If it is counted, then by HSE06's own states, at +1 and 0, (+1/0) lies 0.60 eV inside the conduction band. The energy of so spread an electron depends on the cell. At its one k-point, the perfect crystal's lowest empty level lies 0.95 eV above the conduction-band bottom, and the electron gains up to 0.12 eV by exchange with itself.", "A shallow level's depth isn't the hybrid's own, since the model takes its mass and permittivity from the study in r²SCAN. HSE06 often makes so wide a gap too narrow, by a few tenths of an eV or, in the widest, by over 2 eV, so levels may lie further from one edge or both than is given, and one just inside the true gap may be missed.", "The remaining notes are on the crystal's structure and ground state.", "Learned potentials relaxed some other structures of this formula and put them higher, and DFT didn't calculate them, so one may still be lower."], "on_the_method": {"known_error": "Twenty donors' levels were 0.13 eV from measured ones on average, but the eight deeper than 0.1 eV were 0.3 off and the worst 1.2."}}, "run_times": {"this_property": ["Our DFT code, r²SCAN single point (14 atoms, 4×4×4 k-mesh): 4 s on 4 vCPUs (Intel Xeon 6975P-C).", "Our DFT code, HSE06 single point (14 atoms, 4×4×4 k-mesh): 18 s on 16 vCPUs (Intel Xeon).", "Our DFT code, r²SCAN single point with band energies (14 atoms, 5×5×5 k-mesh, bands at 4 k-points): 6 s on 4 vCPUs (Intel Xeon 6975P-C).", "Our DFT code, r²SCAN DFPT Γ-point phonons, permittivity and Born charges with their ground state (14 atoms, 5×5×5 k-mesh, further k-points of its own for the field's response): 2.7 min on 4 vCPUs (AMD EPYC).", "pydefect, finite-size charge corrections, 7 runs: 2 to 3 s each on 4 vCPUs (AMD EPYC), summing to 16 s.", "Its runs, timed or not, include those on the perfect crystal, and the semilocal search for the defect's structures."]}}